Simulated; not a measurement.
{"formula": "Ni2InGe", "space_group": "P2_1/m", "property": "electric field gradients and quadrupole couplings", "method": {"name": "r²SCAN", "program": "our DFT code", "known_error": "In our tests on 74 crystals, 83 quadrupole couplings of various elements lay typically 10% from the measured ones, and within 25% four times in five, though small ones can be far off."}, "notes": ["The gradients are for atoms at rest. Vzz is the tensor's principal value of largest size. A coupling is the size of eQVzz/h, for the isotope's tabulated quadrupole moment Q (Stone, IAEA, INDC(NDS)-0833, 2021).", "Spin–orbit coupling is left out, which can move the gradients at and beside In. In our tests it moved some heavy elements' by next to nothing, and Bi's in Bi₂Se₃ by over half.", "The gradient at Ni is less sure than the known error says. In our repeats of gradients over 0.3 × 10²¹ V/m² that passed our other checks, our DFT code's and VASP's sizes differed by over a quarter at 17 of 48 sites of Ni and 12 of 44 of Ir, against 4% of all others."], "caution": "Some of these results are doubtful; see the notes after them.", "values": {"sites": {"Ni": {"Vzz_1e21_V_per_m2": -3.03, "asymmetry": 0.62, "isotope": "61Ni", "quadrupole_coupling_size_MHz": 11.9, "highest_NQR_line_MHz": 6.31}, "In": {"Vzz_1e21_V_per_m2": 7.92, "asymmetry": 0.47, "Vzz_axis": "along b", "isotope": "115In", "quadrupole_coupling_size_MHz": 148, "highest_NQR_line_MHz": 24.2}, "Ge": {"Vzz_1e21_V_per_m2": -9.8, "asymmetry": 0.26, "isotope": "73Ge", "quadrupole_coupling_size_MHz": 46.4, "highest_NQR_line_MHz": 7.69}}}, "structure": {"cell": {"a": 3.814, "b": 5.039, "c": 6.355, "beta": 96.64}, "sites": [["Ni", "4f", 0.203, -0.0008, 0.2003], ["In", "2e", 0.744, 0.25, 0.4234], ["Ge", "2e", 0.3139, 0.25, 0.8981]], "relaxed_in": "r²SCAN", "starting_structure": "a calculated one from the Alexandria database"}, "ground_state": {"method": "r²SCAN", "program": "our DFT code", "energy_above_hull_meV_per_atom": 48, "magnetic_order": "none"}, "notes_on_the_results": {"notes": ["By Löwdin's projections, In's p orbital along the axis of Vzz holds 0.64 electrons, and the two across it 0.73 each on average. These counts move charge from anions to cations, so they compare only between sites with like neighbours, and to about 0.03 electron. In our tests an imbalance of under 0.2 electron followed the gradient poorly.", "At Ni and Ge, a coarser mesh of k-points may change the gradient by up to a quarter, or by 0.04 × 10²¹ V/m² where it is small."]}, "run_times": {"this_property": ["Our DFT code, r²SCAN single point with electric field gradients, 2 runs (8 atoms): 23 s (1,650 k-points) and 39 s (3,168 k-points) on 16 vCPUs (AMD EPYC).", "Our DFT code, r²SCAN single point (8 atoms, 720 k-points): 24 s on 16 vCPUs (AMD EPYC).", "Together these used 23 vCPU-minutes."]}}